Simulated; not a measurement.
{"material": "amorphous SiO₂/largely crystalline HfO₂ with an oxide layer of 50% Ac and 50% Tl, at 3.6×10¹⁴ cations/cm²", "family": "thinner and thicker dipole layers between amorphous silica and largely crystalline hafnia", "design": {"dopant": "Ac", "codopant": "Tl", "share": 50, "cations": 4}, "added_cations_1e14_per_cm2": {"Ac": 1.81, "Tl": 1.81}, "method": "Learned potentials made this structure. NEP89 quenched the two films, and PET-MAD relaxed them, and then, with every mass set to 25 u, melted the middle of the stack at 5000 K, held it at 3200 K for 4.5 ps, cooled it to 1400 K in 9 ps and then to 100 K, and relaxed it. r²SCAN at 500 eV (PAW, Γ point, dipole correction) then relaxed it for up to 12 steps, towards 0.12 eV/Å. Atoms tagged 0 stayed where the potentials put them, and those tagged 2 moved as one body. The undoped stacks' and crystalline oxides' values were calculated beforehand in the DFT code, with the same PAW files. A threshold shift is the vacuum step of a blank, which is the same stack with a layer of HfO₂, less this stack's. The blank's layer has as many cations as this one. What HSE06 adds to the blank is taken from a blank with eight. No cell was tested for whether bonds still join the silica to the hafnia.", "check_against_measurements": "At this dose the method failed its check. With La, Al and Y, mean shifts from the blank were 0.165 V off, where predicting no shift gives 0.166, though the three came out in the measured order. From the stack with no layer, which wasn't the check's zero, they were 0.05 V off. The measured values were interpolated or scaled from other doses, and the other elements and quantities are unchecked at this one. No measured shift was compared for Ac. No measured shift was compared for Tl.", "limits": "There is no silicon channel, gate metal or fixed charge, and the layer was put at the interface by hand. The potentials have no explicit long-range electrostatics. PET-MAD's energies favour large dipoles more than r²SCAN's do, so it probably exaggerates differences between layers. The slab's free faces can set its gap. The melt's height is fixed by an assumed volume for each oxide, which the added thickness mostly repeats.", "note": "This is one small glass. Its step scatters from glass to glass by 0.6 to 1.2 V, depending on the layer, so only the mean of many is a prediction. A state's shares are as the DFT code divides it among the atoms, and another division would give other shares.", "zero_of_the_shifts": "The blank only adds HfO₂ to HfO₂, which should shift nothing, yet its vacuum step lies 0.21 ± 0.05 V from that of the stack with no layer, for an unknown cause. So the zero of these shifts is unsure by about that much, and those from the blank were mostly more negative than the measured ones.", "threshold_shift_of_all_cells_V": {"mean": -0.551, "standard_error": 0.073, "cells": 127, "mean_from_the_stack_with_no_layer": -0.332}, "r2SCAN": {"vacuum_step_hafnia_less_silica_eV": -1.895, "slab_gap_eV": 3.12, "highest_filled_state_shares": {"O": 0.53, "Si": 0.02, "Hf": 0.02, "Tl": 0.43, "Ac": 0.0}, "lowest_empty_state_shares": {"O": 0.4, "Si": 0.0, "Hf": 0.6, "Tl": 0.0, "Ac": 0.0}, "threshold_shift_V": 0.896, "largest_force_left_eV_per_angstrom": 1.75, "dopants": {"Ac": {"effective_coordination_number": 6.1, "oxygen_bond_angstrom": 2.566, "share_of_its_oxygens_on_Si": 0.85, "share_of_its_oxygens_on_Hf": 0.46}, "Tl": {"effective_coordination_number": 4.29, "oxygen_bond_angstrom": 2.611, "share_of_its_oxygens_on_Si": 0.78, "share_of_its_oxygens_on_Hf": 0.67}}, "Si_O_Si_bridges": 42, "oxygens_on_one_Si": 13, "O_O_bonds": 0}, "structure_from_the_learned_potentials": {"cell_angstrom": [10.5, 10.5, 28.0], "elements": "O O Si O O O O Si Si O O Si O O O Si O O Si Si Si O O Si O O O Si O O Si Si O O O O O Si Si O O O Si Si O O Si O O Si O O O O O O O O O Si O Si Si O O O O Si Si O O Si O Hf O Hf O Hf Hf O O Hf Hf O O O O Hf O O O O O O O Hf O Hf O Hf O Hf O O Hf O O Hf O O O Hf O Hf O O O O O Hf O O O Hf O O O O Hf Hf O Hf Hf Hf O O O Hf O O O O O Hf O Tl Tl Ac O O Ac O", "tags": "01110100010100111001001000001100110001001010111011101010000110101111011111221112112122221122211211111212211122222222111112111212122112122221122211111111", "positions_angstrom": [[2.293, 9.936, 7.207], [7.706, 0.774, 10.295], [4.916, 4.389, 11.719], [3.422, 4.486, 11.01], [10.026, 10.475, 7.412], [9.467, 5.39, 12.725], [7.614, 9.796, 6.104], [3.198, 8.731, 6.613], [0.568, 2.601, 8.68], [3.388, 1.573, 12.204], [9.346, 1.275, 5.316], [4.546, 9.214, 14.395], [1.461, 1.271, 8.688], [9.196, 4.045, 5.447], [5.144, 0.369, 10.527], [6.154, 6.615, 9.854], [10.406, 7.944, 11.777], [6.15, 9.936, 8.259], [1.002, 10.329, 8.107], [7.442, 2.069, 14.625], [3.392, 6.002, 7.489], [3.493, 7.612, 7.766], [10.279, 3.495, 14.436], [0.441, 7.893, 5.813], [5.853, 1.203, 6.298], [0.282, 7.858, 7.454], [1.754, 5.787, 7.556], [6.083, 5.442, 6.755], [7.4, 7.516, 10.286], [4.816, 7.525, 10.316], [0.398, 6.431, 8.265], [9.341, 2.633, 6.236], [7.766, 3.501, 13.88], [3.6, 2.345, 9.624], [2.081, 8.043, 5.541], [0.166, 2.857, 7.138], [4.703, 9.292, 6.131], [3.056, 3.868, 9.57], [6.062, 10.117, 6.643], [10.09, 9.16, 5.232], [5.464, 2.827, 11.452], [6.029, 2.026, 8.758], [10.029, 6.904, 13.125], [9.2, 10.286, 6.007], [0.808, 9.386, 9.491], [1.45, 3.8, 9.314], [3.939, 7.793, 11.668], [9.614, 5.577, 7.669], [9.722, 0.247, 11.608], [4.346, 1.746, 10.928], [9.764, 2.242, 9.566], [6.267, 6.156, 8.198], [0.829, 6.76, 14.033], [4.55, 5.86, 6.288], [5.965, 5.318, 10.885], [10.116, 6.56, 5.301], [7.469, 5.895, 5.982], [5.995, 3.833, 6.759], [8.076, 2.392, 7.216], [6.325, 0.596, 9.425], [5.992, 8.901, 15.112], [9.087, 5.544, 6.092], [9.143, 1.56, 10.903], [3.85, 4.76, 8.459], [2.472, 8.388, 11.185], [4.687, 8.829, 12.76], [1.144, 1.932, 16.83], [0.986, 8.159, 10.546], [6.465, 2.39, 7.241], [9.228, 2.83, 11.928], [0.726, 6.726, 9.788], [9.222, 3.842, 13.219], [6.388, 9.869, 19.088], [8.028, 0.935, 18.663], [4.638, 0.55, 20.759], [8.13, 1.812, 22.338], [2.882, 9.87, 19.077], [1.083, 5.673, 18.672], [2.728, 3.326, 17.112], [6.376, 2.963, 22.767], [1.139, 4.562, 16.959], [9.677, 8.74, 17.513], [9.876, 4.397, 21.236], [5.911, 2.162, 15.089], [4.638, 5.8, 20.754], [9.883, 0.521, 22.712], [1.127, 0.555, 20.754], [4.632, 7.059, 22.335], [4.038, 0.234, 14.424], [4.108, 4.836, 16.832], [9.886, 8.212, 22.765], [8.134, 8.528, 20.952], [4.635, 8.526, 20.946], [4.628, 10.13, 17.123], [7.708, 0.74, 13.706], [4.631, 1.812, 22.338], [9.893, 4.622, 19.2], [4.525, 5.786, 18.505], [8.803, 7.81, 13.681], [4.293, 2.22, 13.996], [7.85, 7.519, 17.497], [1.128, 1.812, 22.337], [8.69, 4.627, 16.907], [1.127, 3.279, 20.945], [1.13, 7.063, 22.332], [3.028, 1.869, 18.5], [8.44, 1.938, 15.933], [9.946, 3.177, 16.418], [6.387, 0.521, 22.71], [4.63, 3.274, 20.943], [2.88, 5.77, 22.697], [9.883, 9.649, 21.238], [8.126, 5.805, 20.755], [2.879, 4.393, 21.233], [8.128, 3.278, 20.947], [1.122, 5.803, 20.752], [2.982, 3.062, 15.149], [6.347, 1.948, 18.53], [6.375, 5.076, 18.947], [3.077, 8.734, 17.323], [2.86, 4.56, 19.097], [2.88, 8.21, 22.763], [1.099, 9.541, 17.19], [4.749, 0.798, 18.731], [10.141, 7.034, 18.348], [6.381, 5.77, 22.711], [9.862, 9.87, 19.102], [6.38, 8.211, 22.768], [6.363, 8.892, 17.089], [6.386, 9.645, 21.241], [8.138, 0.554, 20.756], [1.106, 0.744, 18.482], [8.27, 5.702, 18.447], [6.379, 4.396, 21.238], [4.637, 4.236, 13.317], [9.878, 2.964, 22.765], [2.88, 0.52, 22.705], [8.132, 7.06, 22.339], [2.879, 2.961, 22.763], [4.947, 7.606, 17.768], [9.77, 1.866, 18.417], [1.133, 8.529, 20.941], [9.877, 5.771, 22.707], [2.884, 9.645, 21.238], [3.452, 8.287, 15.278], [1.562, 0.028, 12.903], [9.463, 10.197, 14.8], [7.818, 9.123, 11.961], [3.699, 6.518, 12.571], [8.105, 10.061, 17.138], [2.881, 5.748, 14.53], [2.532, 6.996, 18.105]]}, "structure_after_r2SCAN": {"cell_angstrom": [10.5, 10.5, 28.0], "elements": "O O Si O O O O Si Si O O Si O O O Si O O Si Si Si O O Si O O O Si O O Si Si O O O O O Si Si O O O Si Si O O Si O O Si O O O O O O O O O Si O Si Si O O O O Si Si O O Si O Hf O Hf O Hf Hf O O Hf Hf O O O O Hf O O O O O O O Hf O Hf O Hf O Hf O O Hf O O Hf O O O Hf O Hf O O O O O Hf O O O Hf O O O O Hf Hf O Hf Hf Hf O O O Hf O O O O O Hf O Tl Tl Ac O O Ac O", "tags": "01110100010100111001001000001100110001001010111011101010000110101111011111221112112122221122211211111212211122222222111112111212122112122221122211111111", "positions_angstrom": [[2.293, 9.936, 7.207], [7.652, 0.758, 10.332], [4.906, 4.655, 11.678], [3.365, 4.5, 11.0], [10.026, 10.475, 7.412], [9.232, 5.565, 12.999], [7.614, 9.796, 6.104], [3.198, 8.731, 6.613], [0.568, 2.601, 8.68], [3.217, 1.69, 11.94], [9.346, 1.275, 5.316], [4.6, 9.199, 13.799], [1.461, 1.271, 8.688], [9.196, 4.045, 5.447], [5.049, 0.413, 10.449], [6.209, 6.634, 9.793], [10.309, 7.933, 11.9], [6.15, 9.936, 8.259], [1.002, 10.329, 8.107], [7.26, 2.111, 14.626], [3.392, 6.002, 7.489], [3.493, 7.612, 7.766], [10.082, 3.235, 14.231], [0.441, 7.893, 5.813], [5.853, 1.203, 6.298], [0.282, 7.858, 7.454], [1.754, 5.787, 7.556], [6.083, 5.442, 6.755], [7.271, 7.647, 10.441], [4.747, 7.404, 9.933], [0.398, 6.431, 8.265], [9.341, 2.633, 6.236], [7.534, 3.566, 13.905], [3.6, 2.412, 9.437], [2.081, 8.043, 5.541], [0.166, 2.857, 7.138], [4.703, 9.292, 6.131], [3.018, 3.904, 9.546], [6.062, 10.117, 6.643], [10.09, 9.16, 5.232], [5.333, 2.871, 11.443], [6.029, 2.026, 8.758], [10.122, 6.941, 13.344], [9.2, 10.286, 6.007], [0.847, 9.345, 9.544], [1.411, 3.82, 9.32], [4.0, 7.638, 11.316], [9.614, 5.577, 7.669], [9.751, 0.523, 11.62], [4.283, 1.821, 10.759], [9.724, 2.29, 9.528], [6.267, 6.156, 8.198], [1.028, 6.591, 13.978], [4.55, 5.86, 6.288], [6.051, 5.244, 10.689], [10.116, 6.56, 5.301], [7.469, 5.895, 5.982], [5.995, 3.833, 6.759], [8.076, 2.392, 7.216], [6.295, 0.588, 9.426], [6.087, 8.792, 14.364], [9.087, 5.544, 6.092], [9.0, 1.726, 10.861], [3.85, 4.76, 8.459], [2.39, 7.874, 11.126], [4.635, 8.838, 12.196], [1.088, 1.848, 16.302], [0.863, 8.066, 10.592], [6.465, 2.39, 7.241], [8.891, 3.087, 11.773], [0.466, 6.686, 9.819], [8.968, 3.92, 13.214], [6.431, 9.718, 18.318], [8.106, 0.759, 17.832], [4.644, 0.402, 19.996], [8.136, 1.664, 21.575], [2.831, 9.693, 18.361], [1.099, 5.678, 17.917], [2.699, 3.158, 16.52], [6.382, 2.815, 22.004], [1.167, 4.477, 16.318], [9.638, 8.533, 16.386], [9.882, 4.25, 20.472], [5.724, 2.084, 15.104], [4.643, 5.652, 19.99], [9.889, 0.374, 21.949], [1.132, 0.407, 19.991], [4.638, 6.912, 21.572], [4.224, 0.241, 13.856], [4.221, 4.563, 16.246], [9.891, 8.065, 22.002], [8.139, 8.38, 20.188], [4.64, 8.379, 20.183], [4.642, 9.983, 16.424], [7.65, 0.878, 13.639], [4.636, 1.664, 21.575], [9.911, 4.439, 18.35], [4.57, 5.651, 17.812], [9.344, 8.057, 14.367], [4.408, 2.28, 13.605], [7.8, 7.436, 16.854], [1.133, 1.665, 21.573], [8.622, 4.728, 16.173], [1.132, 3.131, 20.182], [1.135, 6.915, 21.568], [3.084, 1.694, 17.832], [8.226, 2.017, 15.994], [9.895, 3.236, 16.361], [6.392, 0.374, 21.946], [4.635, 3.126, 20.18], [2.885, 5.622, 21.934], [9.888, 9.502, 20.475], [8.131, 5.658, 19.991], [2.884, 4.245, 20.469], [8.133, 3.13, 20.184], [1.127, 5.655, 19.988], [2.865, 2.994, 14.542], [6.413, 1.794, 17.977], [6.397, 4.927, 18.262], [3.057, 8.646, 16.616], [2.85, 4.459, 18.389], [2.886, 8.062, 22.0], [1.125, 9.391, 16.355], [4.826, 0.716, 17.991], [10.142, 6.961, 17.534], [6.386, 5.622, 21.948], [9.844, 9.716, 18.191], [6.386, 8.064, 22.005], [6.374, 8.774, 16.408], [6.391, 9.497, 20.477], [8.144, 0.407, 19.993], [1.046, 0.489, 17.783], [8.245, 5.693, 17.751], [6.384, 4.249, 20.474], [4.871, 4.283, 13.282], [9.883, 2.816, 22.002], [2.886, 0.373, 21.942], [8.137, 6.912, 21.576], [2.885, 2.814, 22.0], [4.973, 7.443, 17.022], [9.817, 1.77, 17.966], [1.138, 8.382, 20.178], [9.882, 5.623, 21.944], [2.889, 9.498, 20.475], [3.487, 8.3, 14.613], [1.89, -0.115, 12.467], [10.113, 11.286, 14.235], [8.003, 9.232, 12.249], [4.278, 6.351, 12.234], [8.124, 9.905, 16.254], [3.138, 5.74, 14.301], [2.586, 6.814, 17.224]]}, "run_times": ["melt and quench of 2 cells with the learned potential PET-MAD, 64 runs (152 atoms): 2,760 to 8,044 s each on 4 vCPUs (AMD EPYC).", "r²SCAN relaxation, 127 runs (152 atoms): 263 to 1,882 s each on 16 vCPUs (AMD EPYC, Intel Xeon).", "HSE06 single point, 4 runs (152 atoms): 665 to 1,235 s each on 16 vCPUs (AMD EPYC, Intel Xeon)."]}